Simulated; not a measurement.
{"formula": "GdPaO4", "space_group": "R-3m", "property": "Mössbauer parameters", "of": {"nucleus": "155Gd"}, "method": {"name": "r²SCAN", "program": "dft", "known_error": "In our tests its isomer shifts missed 17 measured ones by 0.02 mm/s on average, of a range of 0.7."}, "notes": ["The parameters are for atoms at rest. Velocities are for the γ ray of 86.5 keV. The coupling is eQVzz, for the ground level's tabulated quadrupole moment Q of +1270 mb (Stone, IAEA, INDC(NDS)-0833, 2021).", "The isomer shift is against a source in SmPd₃, from the density at the nucleus by a straight line that is fitted to the measured shifts of 17 sites. Thirteen of those sites are in closely related silicides, and none is in an oxide. In our tests on three metals, Vzz was 0.4 to 1.6 times the measured one.", "Spin–orbit coupling is left out, which can move the gradients at and beside Gd and Pa. In our tests it moved some heavy elements' by next to nothing, and Bi's in Bi₂Se₃ by over half.", "The gradients are those of the magnetic state, whose order, uneven filling of the orbitals or slight distortion can give a site a gradient or an asymmetry that the structure's symmetry forbids.", "The remaining notes are on the crystal's structure and ground state.", "Few compounds of Pa have been made, so a missing competing phase is likelier than usual.", "The gap in r²SCAN is typically 20 to 30% too narrow, by our tests.", "With spin–orbit coupling a gap in r²SCAN is usually too narrow, so it needn't be nearer the real one than the gap without.", "r²SCAN can choose the wrong magnetic order, or give one to a crystal that really has none."], "structure": {"cell": {"a": 3.873, "c": 18.394}, "sites": [["Gd", "3a", 0, 0, 0], ["Pa", "3b", 0, 0, 0.5], ["O", "6c", 0, 0, 0.1315], ["O", "6c", 0, 0, 0.3819]], "relaxed_in": "r²SCAN", "starting_structure": "a calculated one from the Alexandria database"}, "values": {"sites": {"Gd": {"isomer_shift_mm_per_s": 0.6, "quadrupole_coupling_mm_per_s": 0.18, "Vzz_1e21_V_per_m2": 0.41, "asymmetry": 0.01, "Vzz_axis": "along c (towards a neighbouring O)"}}}, "ground_state": {"method": "r²SCAN", "program": "dft", "energy_above_hull_meV_per_atom": 0, "magnetic_order": "antiferromagnetic"}, "notes_on_the_results": {"notes": ["No hyperfine field is given, since in our tests at Eu and Gd its contact part was 3 to 8 times the whole measured field."]}, "run_times": {"this_property": ["r²SCAN single point with electric field gradients (24 atoms, 128 k-points, spin-polarised): 32 s on 16 vCPUs (AMD EPYC)."]}}